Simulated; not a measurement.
{"formula": "NiRh9Pt2", "space_group": "P4/mmm", "property": "relaxed structure and formation energy", "method": {"name": "r²SCAN", "program": "dft", "known_error": "On magnetic metals in our tests, it missed measured formation enthalpies by 0.08 eV per atom and volumes by 2% on average. Its competing phases and elements may have used any of our builds. Put on one zero, their energies agreed within 0.13 meV per atom in nine of ten, but about one magnetic run in fifty ended in another state."}, "notes": ["A learned potential took the relaxation's first steps, and DFT finished it. No distortion of lower symmetry was looked for, except any that an order of spins or orbitals brings, so the crystal may be unstable against one.", "The values with spin–orbit coupling rest on a further run, with no atom moved and the spins started along c. All the others leave it out.", "The hull is built from a list of measured and predicted phases of these elements, in the same method. Most of those were relaxed by a learned potential and then loosely by DFT, which in a few left the potential's cell as it was.", "In our tests the cohesive energies of 22 transition metals missed by 0.4 eV per atom on average, and a compound carries its elements' errors in proportion.", "The states at the Fermi level are averaged over about 0.1 eV.", "A label such as Rh1 counts that element's sites, in the structure's order.", "The formation energy is relative to ferromagnetic fcc Ni, fcc Rh and fcc Pt.", "Our list of phases has no other structure of this formula, so none was compared.", "r²SCAN can give a metal moments that are too large, or that the real one lacks, and can choose the wrong order."], "caution": "Some of these results are doubtful; see the notes after them.", "structure": {"cell": {"a": 3.811, "c": 11.4}, "sites": [["Ni", "1a", 0, 0, 0], ["Rh", "1c", 0.5, 0.5, 0], ["Rh", "2e", 0, 0.5, 0.5], ["Rh", "2h", 0.5, 0.5, 0.3309], ["Rh", "4i", 0, 0.5, 0.1608], ["Pt", "2g", 0, 0, 0.3313]], "relaxed_in": "r²SCAN", "before_relaxation": {"source": "a calculated one from the Alexandria database", "space_group": "P4/mmm", "cell": {"a": 3.855, "c": 11.522}, "sites": [["Ni", "1a", 0, 0, 0], ["Rh", "1c", 0.5, 0.5, 0], ["Rh", "2e", 0, 0.5, 0.5], ["Rh", "2h", 0.5, 0.5, 0.331], ["Rh", "4i", 0, 0.5, 0.1611], ["Pt", "2g", 0, 0, 0.3311]]}}, "values": {"formation_energy_eV_per_atom": 0.002, "energy_above_hull_meV_per_atom": 33, "cohesive_energy_eV_per_atom": 5.41, "band_gap_eV": 0.0, "states_at_fermi_level_per_eV_per_atom": 1.22, "unenhanced_sommerfeld_coefficient_mJ_per_K2_per_mol_of_atoms": 2.86, "density_g_per_cm3": 13.79, "volume_Å3_per_atom": 13.8, "magnetic_order": "ferromagnetic", "kind_of_order_is_decided_in_this_method": false, "net_moment_μB_per_formula_unit": 3.58, "formation_energy_with_spin_orbit_eV_per_atom": -0.002, "band_gap_with_spin_orbit_eV": 0.0, "states_at_fermi_level_with_spin_orbit_per_eV_per_atom": 1.23, "dimensions_of_bonding": 3, "is_polar": false, "nearest_neighbours_Å": {"Ni–Rh": 2.64, "Rh–Rh": 2.64, "Rh–Pt": 2.7}, "neighbours": {"Ni": "12 Rh (8 at 2.64 and 4 at 2.70 Å) [cuboctahedron]", "Rh1": "8 Rh at 2.64 Å and 4 Ni at 2.70 Å [cuboctahedron]", "Rh2": "8 Rh (4 at 2.70 and 4 at 2.71 Å) and 4 Pt at 2.71 Å [cuboctahedron]", "Rh3": "4 Pt at 2.70 Å and 8 Rh (4 at 2.71 and 4 at 2.72 Å) [cuboctahedron]", "Rh4": "2 Ni at 2.64 Å, 8 Rh (2 at 2.64, 4 at 2.70 and 2 at 2.72 Å) and 2 Pt at 2.72 Å [cuboctahedron]", "Pt": "12 Rh (4 at 2.70, 4 at 2.71 and 4 at 2.72 Å) [cuboctahedron]"}, "shortest_distances_of_other_pairs_Å": {"Ni–Pt": 3.78, "Ni–Ni": 3.81, "Pt–Pt": 3.81}, "lowest_mixture_of_other_formulas": [{"formula": "Rh", "share_of_atoms": 0.75}, {"formula": "NiPt2", "space_group": "I4/mmm", "share_of_atoms": 0.25, "formation_energy_eV_per_atom": -0.125, "structure_is_from": "Alexandria"}], "energy_above_that_mixture_meV_per_atom": 33}, "notes_on_the_results": {"notes": ["The magnetic order is undecided, since the lowest states are too close to rank with confidence."]}, "run_times": {"relaxation_and_ground_state": ["The learned potential PET-OMat, first guess at the structure, which DFT may not use (12 atoms): 8 s on 4 vCPUs (AMD EPYC).", "r²SCAN single point, 17 runs (12 atoms): from 19 s (50 k-points, spin-polarised) to 1.9 min (256 k-points, spin-polarised, light settings) on 4 vCPUs (Intel Xeon), summing to 18 min.", "r²SCAN single point, 17 runs (spin-polarised): from 14 s to 79 s (both of those: 24 atoms, 128 k-points, light settings) on 16 vCPUs (Intel Xeon), summing to 12 min.", "r²SCAN relaxation, 2 runs (spin-polarised, 4 steps): 24 s (12 atoms, 256 k-points) and 82 s (24 atoms, 324 k-points) on 16 vCPUs (Intel Xeon).", "r²SCAN single point with band energies (12 atoms, 648 k-points, bands at 126 k-points, spin-polarised): 46 s on 16 vCPUs (Intel Xeon).", "r²SCAN single point with density of states (12 atoms, 128 k-points, 1,024-point k-mesh for the density of states, spin-polarised): 28 s on 16 vCPUs (Intel Xeon).", "r²SCAN+SOC single point with density of states (12 atoms, 128 k-points, 1,024-point k-mesh for the density of states): 49 s on 16 vCPUs (Intel Xeon).", "Together these used 5.4 vCPU-hours."]}}